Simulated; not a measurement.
{"material": "amorphous In₆₃Zn₂₂Hf₈Sn₇ oxide", "family": "amorphous oxide semiconductors", "design": {"base": "In", "second": "Hf", "second_percent": 8, "third": "Sn", "third_percent": 7, "fourth": "Zn", "fourth_percent": 22}, "nominal_atomic_percent": {"Hf": 3.25, "In": 25.56, "O": 59.43, "Sn": 2.84, "Zn": 8.92}, "method": "One cell of this glass, which learned potentials quenched from the melt and DFT then relaxed. One cell's values scatter about the glass's. Springs kept the hot anions from pairing. So fast a quench leaves more disorder than a real glass has, and the composition may really crystallise or unmix. VASP then calculated the cells in r²SCAN+rVV10 at one k-point, without spin. A cell counts as relaxed if no force is over 0.15 eV/Å. A learned potential proposes how the ions follow a strain or a field, and directions in which it slides are pinned. That can leave one cell's modulus a fifth too high. The moduli are Voigt's averages, an upper bound. Neighbours are counted within 1.32 times the cation's usual distance to its three nearest anions, and their means are over the cations. The mean bond length averages each kind of bond's median. The formation energy is from the elements' crystals and molecules, whose runs had their own cutoff and k-meshes, with no correction. The electrons' responses are plain r²SCAN's. ε∞ is from our DFT code, by perturbation theory on a 3×3×3 mesh, with the cells as VASP had relaxed them. The ions' part of κ is VASP's, with Born charges from a finite field at one k-point. The spectrum is VASP's, of independent electrons on a 3×3×3 mesh, with the empty bands raised by HSE06's shift. Tauc's line is fitted where α is 30,000 to 200,000 per cm, and no gap is given where it ends well below the cells' lowest transitions. The index is at 633 nm, from our DFT code's ε∞, with that spectrum's dispersion.", "check_against_measurements": {"summary": "Against measurements on dense films and bulk glasses of oxides and oxynitrides, this method's mean error, and its root-mean-square error in a change, were: density 1% low and 5% (45 cases); Young's modulus 18% low and 21% (29 cases); index 1% high and 3% (34 cases); dielectric constant κ 3% low and 37% (76 cases); Tauc gap 13% low and 23% (31 cases, and 1 with no value). Over amorphous materials of all sorts, they were 1% high and 2% for 50 bond lengths, and 1% high and 13% for 53 coordination numbers. No formation energy or thermal conductivity was compared. Those cases had ε∞ from VASP's finite field at one k-point, so the index and κ with our DFT code's ε∞ haven't been compared with measurements.", "properties": {"density": {"bar": "met", "least_change_taken_as_resolved": "12%"}, "Young's modulus": {"bar": "missed, with an error in a change of 21% (23% among films), against a bar of 11% and 64% for predicting no change", "least_change_taken_as_resolved": "26%"}, "refractive index": {"bar": "missed, with an error in a change of 4.1% among films, against a bar of 3.5% and 19% for predicting no change", "least_change_taken_as_resolved": "7%"}, "dielectric constant κ": {"bar": "missed, with an error in a change of 37% (45% among films), against a bar of 15% and 90% for predicting no change", "least_change_taken_as_resolved": "57%"}, "mean bond length": {"bar": "missed, with an error in a change of 2.7% among films, against a bar of 2% and 22% for predicting no change", "least_change_taken_as_resolved": "4%"}, "mean coordination number": {"bar": "missed, with an error in a change of 13% (15% among films), against a bar of 10% and 69% for predicting no change", "least_change_taken_as_resolved": "17%"}}}, "atoms_in_the_cell": {"Hf": 4, "In": 26, "O": 62, "Sn": 3, "Zn": 9}, "density_g_per_cm3": 7.036, "youngs_modulus_gpa": 117.682, "mean_coordination": 5.405, "mean_bond_length_angstrom": 2.124, "formation_energy_ev_per_atom": -1.966, "static_dielectric_constant": 17.325, "refractive_index": 2.174, "bulk_modulus_gpa": 113.911, "shear_modulus_gpa": 44.314, "electronic_dielectric_constant": 4.474, "hse06_gap_between_levels_at_gamma_ev": 2.458, "failures": [], "structure_from_the_learned_potential": {"cubic_cell_side_angstrom": 11.019, "positions_angstrom": {"Hf": [[6.462, 10.757, 1.158], [6.981, 9.803, 8.977], [5.752, 1.88, 9.842], [10.449, 8.27, 8.895]], "In": [[5.452, 7.48, 0.71], [8.256, 4.493, 0.832], [10.499, 5.839, 6.25], [9.036, 10.977, 3.209], [0.154, 5.514, 2.922], [9.006, 8.09, 0.969], [3.407, 9.774, 9.381], [2.87, 3.665, 4.713], [1.943, 1.985, 9.829], [2.295, 5.462, 7.615], [0.595, 10.373, 0.124], [9.135, 1.202, 10.718], [0.735, 2.626, 1.78], [1.58, 8.735, 6.299], [5.422, 4.139, 7.326], [10.331, 0.385, 7.765], [9.42, 2.824, 4.959], [3.561, 1.165, 7.16], [0.113, 5.197, 10.165], [7.29, 6.926, 6.857], [0.479, 8.605, 3.106], [4.102, 10.635, 4.485], [5.221, 4.934, 2.784], [1.948, 7.594, 0.302], [0.92, 0.822, 4.335], [6.682, 8.455, 3.856]], "O": [[3.724, 3.284, 6.536], [7.454, 6.535, 0.553], [5.379, 0.742, 5.737], [4.421, 5.672, 1.021], [4.882, 10.394, 2.556], [7.861, 2.923, 10.546], [2.746, 1.109, 5.18], [5.118, 1.192, 0.665], [7.243, 0.392, 10.24], [5.472, 3.729, 10.523], [9.999, 7.179, 2.584], [2.163, 1.074, 2.483], [10.388, 1.784, 3.246], [3.83, 8.123, 10.583], [2.027, 5.675, 10.733], [7.214, 4.418, 2.6], [2.662, 3.111, 0.498], [8.182, 10.65, 7.588], [1.873, 6.899, 2.812], [1.223, 4.498, 6.103], [0.169, 1.496, 0.14], [6.099, 8.264, 7.865], [8.455, 8.305, 9.608], [1.354, 8.906, 9.605], [7.025, 5.352, 8.192], [6.521, 4.098, 5.485], [3.929, 2.166, 8.985], [8.076, 9.741, 4.832], [0.522, 6.568, 8.132], [9.703, 2.091, 8.797], [1.223, 3.867, 8.924], [3.982, 5.463, 4.378], [9.743, 4.83, 4.39], [4.563, 2.961, 3.374], [4.061, 5.296, 8.625], [4.937, 8.698, 5.035], [10.7, 7.3, 10.776], [2.593, 0.124, 10.731], [5.197, 10.844, 8.799], [6.231, 9.218, 10.89], [7.454, 6.85, 4.872], [10.448, 4.381, 1.155], [3.158, 9.87, 7.244], [10.75, 1.609, 6.011], [9.473, 4.038, 6.903], [2.434, 9.179, 4.338], [1.435, 1.172, 7.988], [6.686, 2.593, 8.067], [0.159, 7.554, 5.157], [8.087, 0.85, 1.596], [10.735, 10.157, 4.319], [10.148, 9.812, 1.579], [1.436, 3.889, 3.254], [10.083, 10.379, 9.681], [9.26, 7.401, 7.174], [7.857, 1.511, 4.612], [9.126, 5.08, 9.742], [5.163, 7.333, 2.813], [3.009, 7.159, 6.317], [10.898, 9.478, 7.191], [1.788, 9.259, 1.524], [7.534, 9.211, 2.152]], "Sn": [[3.459, 7.357, 4.099], [8.376, 3.589, 8.551], [3.718, 4.594, 10.526]], "Zn": [[3.188, 10.624, 1.56], [4.472, 8.411, 6.921], [9.627, 8.85, 5.662], [7.775, 5.072, 4.316], [7.271, 0.18, 5.996], [3.827, 2.13, 1.792], [6.027, 2.39, 4.675], [7.731, 6.504, 9.638], [0.495, 2.972, 7.3]]}}, "structure_relaxed_by_dft": {"cubic_cell_side_angstrom": 10.997, "positions_angstrom": {"Hf": [[6.448, 10.728, 1.156], [6.966, 9.779, 8.949], [5.759, 1.891, 9.838], [10.419, 8.25, 8.873]], "In": [[5.44, 7.464, 0.706], [8.216, 4.473, 0.816], [10.477, 5.83, 6.23], [9.024, 10.968, 3.206], [0.156, 5.5, 2.912], [8.986, 8.068, 0.973], [3.385, 9.749, 9.358], [2.864, 3.642, 4.717], [1.939, 1.986, 9.815], [2.288, 5.451, 7.616], [0.596, 10.352, 0.13], [9.125, 1.192, 10.696], [0.742, 2.621, 1.78], [1.574, 8.708, 6.293], [5.411, 4.137, 7.308], [10.329, 0.385, 7.751], [9.408, 2.824, 4.951], [3.587, 1.156, 7.167], [0.106, 5.176, 10.151], [7.265, 6.896, 6.818], [0.478, 8.596, 3.11], [4.086, 10.617, 4.485], [5.202, 4.918, 2.78], [1.944, 7.562, 0.332], [0.925, 0.818, 4.333], [6.655, 8.458, 3.846]], "O": [[3.717, 3.271, 6.54], [7.425, 6.519, 0.554], [5.368, 0.75, 5.727], [4.383, 5.672, 1.032], [4.887, 10.364, 2.56], [7.839, 2.896, 10.512], [2.745, 1.118, 5.183], [5.102, 1.184, 0.665], [7.231, 0.384, 10.213], [5.494, 3.745, 10.54], [9.982, 7.165, 2.577], [2.162, 1.058, 2.484], [10.37, 1.784, 3.242], [3.812, 8.113, 10.578], [2.033, 5.675, 10.645], [7.189, 4.392, 2.586], [2.65, 3.116, 0.509], [8.181, 10.625, 7.569], [1.878, 6.877, 2.781], [1.224, 4.493, 6.087], [0.175, 1.494, 0.142], [6.089, 8.239, 7.849], [8.429, 8.291, 9.588], [1.345, 8.88, 9.586], [7.01, 5.343, 8.172], [6.501, 4.129, 5.465], [3.93, 2.208, 8.994], [8.048, 9.738, 4.813], [0.516, 6.564, 8.105], [9.696, 2.087, 8.779], [1.211, 3.852, 8.902], [3.969, 5.447, 4.383], [9.732, 4.819, 4.372], [4.552, 2.949, 3.377], [4.071, 5.29, 8.607], [4.924, 8.682, 5.033], [10.669, 7.281, 10.757], [2.594, 0.126, 10.711], [5.173, 10.849, 8.763], [6.197, 9.204, 10.847], [7.479, 6.866, 4.835], [10.422, 4.362, 1.15], [3.152, 9.841, 7.22], [10.736, 1.604, 6.0], [9.452, 4.035, 6.881], [2.424, 9.163, 4.328], [1.458, 1.144, 7.98], [6.671, 2.582, 8.041], [0.162, 7.537, 5.139], [8.066, 0.852, 1.593], [10.709, 10.14, 4.328], [10.125, 9.803, 1.588], [1.435, 3.882, 3.258], [10.06, 10.35, 9.666], [9.229, 7.382, 7.159], [7.84, 1.522, 4.608], [9.098, 5.067, 9.727], [5.147, 7.321, 2.809], [3.001, 7.13, 6.31], [10.873, 9.451, 7.177], [1.783, 9.244, 1.531], [7.507, 9.181, 2.128]], "Sn": [[3.451, 7.336, 4.09], [8.365, 3.578, 8.526], [3.724, 4.581, 10.503]], "Zn": [[3.198, 10.588, 1.548], [4.461, 8.378, 6.914], [9.592, 8.837, 5.65], [7.772, 5.078, 4.286], [7.252, 0.192, 5.994], [3.814, 2.121, 1.795], [6.027, 2.4, 4.664], [7.701, 6.489, 9.613], [0.507, 2.961, 7.277]]}}, "run_times": ["r²SCAN response to a field in our DFT code, 4 runs (101 to 104 atoms): 30 to 35 s each on one H100."]}